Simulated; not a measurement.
{"formula": "CdIn4As4S", "space_group": "R3m", "property": "point defect", "of": {"defect": "N on S's site"}, "method": {"name": "r²SCAN+rVV10 supercell at one k-point, searched from several starting structures in PBEsol, corrected for its size, and set against HSE06's band edges", "program": "VASP 6.6.1, with our DFT code for the band edges and the permittivity, and pydefect 0.10.1 for the correction", "known_error": "Twenty-four acceptors' levels were 0.26 eV from measured ones on average, and mostly too deep; formation energies were 0.5 eV off for Schottky and Frenkel pairs, nearly all in halides, and a like calculation of neutral oxygen vacancies was 0.8 eV off."}, "notes": ["N₂ is taken as no richer than at 1000 K and 1 bar, and all else is at 0 K.", "Only the nearest neighbours are listed, so longer bonds may be left out."], "caution": "Some of these results are doubtful; see the notes after them.", "structure": {"cell": {"a": 4.275, "c": 52.262}, "sites": [["Cd", "3a", 0, 0, 0], ["In", "3a", 0, 0, 0.1996], ["In", "3a", 0, 0, 0.3983], ["In", "3a", 0, 0, 0.6003], ["In", "3a", 0, 0, 0.7988], ["As", "3a", 0, 0, 0.1489], ["As", "3a", 0, 0, 0.5496], ["As", "3a", 0, 0, 0.7481], ["As", "3a", 0, 0, 0.9504], ["S", "3a", 0, 0, 0.3504]], "relaxed_in": "r²SCAN+rVV10", "starting_structure": "a calculated one from the Materials Project"}, "values": {"host_band_gap_eV": 0.47, "stable_charges": [0, -1], "transition_levels": [{"charges": "0/-1", "above_valence_band_eV": 0.04, "below_conduction_band_eV": 0.44, "kind": "shallow acceptor"}], "formation_energy_with_fermi_level_at_valence_band_top_eV": {"0": 2.47, "-1": 2.51}, "formation_energy_with_fermi_level_in_mid_gap_eV": 2.27, "growth_for_these_energies": {"favours_the_defect": "most", "chemical_potentials_from_elements_at_0_K_eV": {"N": -1.03, "S": -1.57}, "in_equilibrium_with": ["the phases into which the crystal would decompose, in its place", "elemental Cd", "N₂ gas at 1000 K and 1 bar", "solid CdS from the Materials Project"]}}, "ground_state": {"method": "r²SCAN+rVV10", "program": "our DFT code", "energy_above_hull_meV_per_atom": 13, "magnetic_order": "none"}, "notes_on_the_results": {"notes": ["Charges from +1 to −1 were calculated, in a supercell of 70 atoms whose images lie 11.3 Å apart. There, at one mean-value k-point, away from Γ, VASP relaxed ten defect structures with PBEsol, and then, with r²SCAN+rVV10, the best at each charge that the defect held. A relaxation stops, often at its first step in the second functional, once it is predicted to gain under 4 meV more in the first or 8 meV in the second, and that gain is counted. One that runs out of steps may have up to 50 meV left. The size correction (after Kumagai and Oba) uses a static permittivity of 12.6 to 12.9 by axis, from our DFT code's perturbation theory with r²SCAN. That functional gives this crystal a direct gap of only 0.19 eV, so the permittivity is a rough one, from a coarse k-mesh that avoids the points of high symmetry.", "Aligned by the mean electrostatic potential, HSE06's valence-band top lies 0.14 eV below r²SCAN+rVV10's, and its conduction-band bottom 0.17 eV above r²SCAN+rVV10's, whose gap is 0.16 eV with the supercell's settings. Unless it is said below, a deep level stays put while those edges move, so its depth changes by that edge's shift.", "The level (0/−1) is shallow: no deeper state of its hole was found by a search that began in PBEsol, and a hydrogen-like model with a calculated band mass of 0.44 free-electron masses binds it by roughly 0.036 eV.", "At a charge of −1, it has 1 In at 2.12 Å and 3 Cd at 2.23 Å, where S had 1 In at 2.51 Å and 3 Cd at 2.62 Å.", "These energies put the crystal 13 meV per atom above its competing phases of other formulas, which is within the functional's error, so it is taken as level with them, which narrows the chemical potentials' range or fixes them.", "With the Fermi level at the valence-band top, the formation energy is 4.17 eV at a charge of +1. By these runs that charge is never stable, and in a larger cell the defect may not keep it.", "The remaining notes are on the crystal's structure and ground state.", "In r²SCAN+rVV10, a gap as narrow as this crystal's is often half the real one, or less."]}, "run_times": {"this_property": ["Our DFT code, r²SCAN single point, 2 runs (10 atoms): 8 s (49 k-points) and 16 s (169 k-points) on 4 vCPUs (AMD EPYC).", "Our DFT code, r²SCAN single point with band energies, 4 runs (10 atoms, 100 k-points): from 12 s (bands at 8 k-points) to 32 s (bands at 55 k-points) on 4 vCPUs, summing to 70 s.", "Our DFT code, HSE06 single point (10 atoms, 64 k-points): 59 s on 16 vCPUs (AMD EPYC).", "Our DFT code, HSE06 single point with band energies (10 atoms, 64 k-points, bands at 3 k-points): 1.8 min on 16 vCPUs (AMD EPYC).", "Our DFT code, r²SCAN DFPT permittivity and Born charges with their ground state (10 atoms, 25 k-points): 3.0 min on 4 vCPUs (AMD EPYC 9R45).", "Our DFT code, r²SCAN DFPT Γ-point phonons with their ground state (10 atoms, 25 k-points): 42 min on 4 vCPUs (Intel Xeon 6975P-C).", "pydefect, finite-size charge corrections, 9 runs: 2 to 3 s each on 4 vCPUs (AMD EPYC), summing to 19 s.", "Its runs, timed or not, include those on the perfect crystal, and any on an element, but not those behind its hull of competing phases."]}}